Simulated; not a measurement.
{"formula": "MgAu2Zn6", "space_group": "C2/m", "property": "relaxed structure and formation energy", "method": {"name": "r²SCAN", "program": "our DFT code", "known_error": "On alloys and other crystals with few anions or none in our tests, it missed measured formation enthalpies by 0.05 eV per atom and volumes by 1.5% on average. Its competing phases and elements may have used any of our builds. Put on one zero, their energies agreed within 0.13 meV per atom in nine of ten, but about one magnetic run in fifty ended in another state."}, "notes": ["A learned potential took the relaxation's first steps, and DFT finished it. No distortion of lower symmetry was looked for, except any that an order of spins or orbitals brings, so the crystal may be unstable against one.", "The values with spin–orbit coupling rest on a further run, with no atom moved. All the others leave it out. In our tests on six compounds, our DFT code and VASP differed by 0.01 eV per atom on average in the coupling's effect on the formation energy.", "The hull is built from a list of measured and predicted phases of these elements, in the same method. Most of those were relaxed by a learned potential and then loosely by DFT, which in a few left the potential's cell as it was.", "In our tests the cohesive energies of 22 transition metals missed by 0.4 eV per atom on average, and a compound carries its elements' errors in proportion.", "The states at the Fermi level are averaged over about 0.1 eV.", "A label such as Zn1 counts that element's sites, in the structure's order.", "The formation energy is relative to hcp Mg, fcc Au and hcp Zn.", "Our list of phases has no other structure of this formula, so none was compared."], "structure": {"cell": {"a": 8.091, "b": 4.345, "c": 8.389, "beta": 102.68}, "sites": [["Mg", "2a", 0, 0, 0], ["Au", "4i", 0.4003, 0, 0.1864], ["Zn", "4i", 0.0277, 0, 0.3492], ["Zn", "4i", 0.2862, 0, 0.8526], ["Zn", "4i", 0.3388, 0, 0.5014]], "relaxed_in": "r²SCAN", "before_relaxation": {"source": "a calculated one from the Alexandria database", "space_group": "C2/m", "cell": {"a": 8.307, "b": 4.342, "c": 8.472, "beta": 101.05}, "sites": [["Mg", "2a", 0, 0, 0], ["Au", "4i", 0.3975, 0, 0.18], ["Zn", "4i", 0.0304, 0, 0.3477], ["Zn", "4i", 0.2882, 0, 0.8447], ["Zn", "4i", 0.3386, 0, 0.4918]]}}, "values": {"formation_energy_eV_per_atom": -0.174, "energy_above_hull_meV_per_atom": 47, "cohesive_energy_eV_per_atom": 2.11, "band_gap_eV": 0.0, "states_at_fermi_level_per_eV_per_atom": 0.26, "unenhanced_sommerfeld_coefficient_mJ_per_K2_per_mol_of_atoms": 0.61, "density_g_per_cm3": 9.36, "volume_Å3_per_atom": 15.99, "magnetic_order": "none", "formation_energy_with_spin_orbit_eV_per_atom": -0.186, "band_gap_with_spin_orbit_eV": 0.0, "states_at_fermi_level_with_spin_orbit_per_eV_per_atom": 0.26, "dimensions_of_bonding": 3, "is_polar": false, "nearest_neighbours_Å": {"Zn–Zn": 2.56, "Au–Zn": 2.62, "Mg–Zn": 2.85}, "neighbours": {"Mg": "8 Zn (2 at 2.85, 4 at 2.88 and 2 at 2.89 Å) and 6 Au (4 at 2.89 and 2 at 3.27 Å)", "Au": "8 Zn at 2.62 to 2.98 Å and 3 Mg (2 at 2.89 and 1 at 3.27 Å)", "Zn1": "9 Zn (5 at 2.56 to 2.73 and 4 at 3.09 to 3.31 Å), 2 Au at 2.65 Å and 1 Mg at 2.89 Å", "Zn2": "4 Au (2 at 2.62, 1 at 2.63 and 1 at 2.75 Å), 4 Zn (1 at 2.73, 1 at 3.07 and 2 at 3.31 Å) and 3 Mg (1 at 2.85 and 2 at 2.88 Å)", "Zn3": "9 Zn (6 at 2.56 to 2.62 and 3 at 3.07 to 3.09 Å) and 2 Au at 2.80 and 2.98 Å"}, "shortest_distances_of_other_pairs_Å": {"Au–Au": 3.82}, "lowest_mixture_of_other_formulas": [{"formula": "AuZn3", "space_group": "Pm-3n", "share_of_atoms": 0.444, "formation_energy_eV_per_atom": -0.18, "structure_is_from": "the Materials Project"}, {"formula": "MgAuZn", "space_group": "Cmcm", "share_of_atoms": 0.333, "formation_energy_eV_per_atom": -0.421, "structure_is_from": "Alexandria"}, {"formula": "Zn", "share_of_atoms": 0.222}], "energy_above_that_mixture_meV_per_atom": 47}, "notes_on_the_results": {"notes": ["No lower state came from starting with parallel spins."]}, "run_times": {"relaxation_and_ground_state": ["The learned potential PET-MAD, first guess at the structure, which DFT may not use (9 atoms): 14 s on 4 vCPUs (AMD EPYC).", "Our DFT code, r²SCAN single point, 2 runs (9 atoms): 19 s (72 k-points, spin-polarised) and 19 s (256 k-points, light settings) on 4 vCPUs (Intel Xeon).", "Our DFT code, r²SCAN single point, 3 runs (9 atoms): from 6 s to 13 s (both of those: 256 k-points, spin-polarised, light settings) on 16 vCPUs, summing to 27 s.", "Our DFT code, r²SCAN relaxation (9 atoms, 288 k-points, 5 steps): 10 s on 16 vCPUs (AMD EPYC).", "Our DFT code, r²SCAN single point with band energies (9 atoms, 300 k-points, bands at 414 k-points): 15 s on 16 vCPUs (Intel Xeon).", "Our DFT code, r²SCAN single point with density of states (9 atoms, 144 k-points, 1,152-point k-mesh for the density of states): 12 s on 16 vCPUs (Intel Xeon).", "Our DFT code, r²SCAN+SOC single point with density of states (9 atoms, 144 k-points, 1,152-point k-mesh for the density of states): 75 s on 16 vCPUs (Intel Xeon).", "Together these used 41 vCPU-minutes."]}}